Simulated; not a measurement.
{"formula": "Au5In6", "space_group": "C2/m", "property": "plasma frequency and Fermi velocity", "method": {"name": "r²SCAN", "program": "The DFT code and BoltzTraP2 26.3.1", "known_error": "In our tests on 28 metals, its plasma frequencies missed the measured ones by 13% in the median and were mostly too high, most of all in the magnets Fe and FeSn, at 1.7 and 2.6 times the measured."}, "notes": ["BoltzTraP2 interpolated the bands from 4906 irreducible k-points. The sums over the Fermi surface are at 300 K, without spin–orbit coupling. The plasma frequency is Drude's, unscreened. All electrons are taken to have one mean free path λ, which isn't calculated. Correlations that make electrons heavier are left out."], "values": {"plasma_frequency_eV": 5.62, "rms_fermi_velocity_1e5_m_per_s": 8.56, "resistivity_times_mean_free_path_1e-16_ohm_m2": 14.3, "lowest_plasma_frequency_eV": 5.05, "highest_plasma_frequency_eV": 6.01, "resistivity_times_mean_free_path_along_best_axis_1e-16_ohm_m2": 12.9, "resistivity_times_mean_free_path_along_worst_axis_1e-16_ohm_m2": 16.8}, "structure": {"cell": {"a": 6.617, "b": 11.717, "c": 7.259, "beta": 106.44}, "sites": [["Au", "2a", 0, 0, 0], ["Au", "4g", 0, 0.3731, 0], ["Au", "4h", 0, 0.184, 0.5], ["In", "4i", 0.2118, 0, 0.7092], ["In", "8j", 0.2175, 0.1847, 0.2164]], "relaxed_in": "r²SCAN", "starting_structure": "a calculated one from the Alexandria database"}, "ground_state": {"method": "r²SCAN", "program": "dft", "energy_above_hull_meV_per_atom": 97, "magnetic_order": "none"}, "notes_on_the_results": {"notes": ["The plasma frequency is 6.01 eV at 4° from [101], 5.75 along b and 5.05 at 10° from [10−1], with a root mean square of 5.62. On their own k-mesh, these sums have 0.40 states per eV and atom at the Fermi level.", "The resistivity times λ is 12.9 × 10⁻¹⁶ Ω m² at 10° from [101], 13.7 along b and 16.8 at 16° from [10−1], with a harmonic mean of 14.3."]}, "run_times": {"this_property": ["r²SCAN single point with band energies, 14 runs (11 atoms, 180 k-points): from 17 s (bands at 88 k-points) to 65 s (bands at 849 k-points) on 16 vCPUs, summing to 8.8 min.", "BoltzTraP2, band interpolation and Boltzmann transport, 4 runs (11 atoms, 6 bands): from 7 s (88 irreducible k-points) to 21 s (1,697 irreducible k-points) on 4 vCPUs (Intel Xeon), summing to 52 s.", "BoltzTraP2, band interpolation and Boltzmann transport (11 atoms, 6 bands, 4,906 irreducible k-points): 89 s on 32 vCPUs (AMD EPYC).", "Together these used 3.2 vCPU-hours."]}}